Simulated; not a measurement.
{"formula": "Co2(TeO3)Cl2", "space_group": "P2_1/m", "property": "magnetic ordering temperature, exchange couplings and magnons", "method": {"name": "r²SCAN+U+rVV10 (U = 2.3 eV on Co) fit to collinear orders' energies, with a classical Monte Carlo", "program": "The DFT code and UppASD 6.0.2", "known_error": "On oxides and fluorides with a U it was mostly too low, and came within a quarter of the measured ordering temperature for 7 of 9 in our first test but only 1 of 11 in a second, where it gave 0.1 to 2 times the measured one, and it was far too high for a ferromagnetic iodide."}, "notes": ["These values belong to the calculated collinear order, which may well not be the real one, and another order would have others.", "The couplings are from the energies of collinear orders, with the relaxed crystal held. 25 runs were made, in cells of up to 32 atoms. The k-meshes have 18 to 36 points.", "The model leaves out anisotropy, which can hold a collinear order against a small gain.", "The Curie–Weiss temperature is much rougher than an ordering temperature, and can have the wrong sign where couplings compete.", "A coupling's neighbours are the number of such pairs that an atom of its first site has, on average.", "With the same couplings, quantum spins S would have mean-field and Curie–Weiss temperatures (S + 1)/S times as large as these classical ones.", "With a U the couplings and magnons may still be too strong. Classical spins order too low, which can hide that in the temperature.", "An element's sites are numbered as they come in the structure.", "The values leave out spin–orbit coupling.", "The remaining notes are on the crystal's structure and ground state.", "In our tests on oxides, the gap in r²SCAN with a U missed measured ones by 0.5 eV on average, and was about as often too wide as too narrow.", "r²SCAN+U+rVV10 can choose the wrong magnetic order, or give one to a crystal that really has none."], "caution": "Some of these results are doubtful; see the notes after them.", "structure": {"cell": {"a": 5.077, "b": 6.697, "c": 8.075, "beta": 106.44}, "sites": [["Co", "2a", 0, 0, 0], ["Co", "2e", 0.2557, 0.25, 0.7932], ["Te", "2e", 0.6023, 0.25, 0.2555], ["Cl", "2e", 0.1594, 0.25, 0.4924], ["Cl", "2e", 0.7441, 0.25, 0.7868], ["O", "2e", 0.2575, 0.25, 0.0705], ["O", "4f", 0.2442, 0.5408, 0.8409]], "relaxed_in": "r²SCAN+U+rVV10 (U = 2.3 eV on Co)", "starting_structure": "a calculated one from the Materials Project"}, "values": {"neel_temperature_K": null, "mean_field_temperature_K": null, "curie_weiss_temperature_K": -57, "model_keeps_the_order": false, "magnon_bandwidth_meV": null, "mean_spins_with_what_they_induce_μB": {"Co1": 3.0, "Co2": 3.0}, "chief_couplings": [{"pair": "Co1–Co2", "distance_Å": 2.92, "neighbours": 2, "spins": "half opposed", "J_meV": 0.7}, {"pair": "Co1–Co2", "distance_Å": 4.04, "neighbours": 2, "spins": "half opposed", "J_meV": 1.4}, {"pair": "Co1–Co1", "distance_Å": 3.35, "neighbours": 2, "spins": "opposed", "J_meV": -2.9}, {"pair": "Co1–Co1", "distance_Å": 5.08, "neighbours": 2, "spins": "opposed", "J_meV": -0.5}, {"pair": "Co1–Co1", "distance_Å": 6.08, "neighbours": 4, "spins": "parallel", "J_meV": -0.5}, {"pair": "Co2–Co2", "distance_Å": 4.88, "neighbours": 2, "spins": "opposed", "J_meV": -0.2}, {"pair": "Co2–Co2", "distance_Å": 5.08, "neighbours": 2, "spins": "opposed", "J_meV": -12.7}, {"pair": "Co2–Co2", "distance_Å": 5.78, "neighbours": 2, "spins": "opposed", "J_meV": -0.43}, {"pair": "Co2–Co2", "distance_Å": 6.7, "neighbours": 2, "spins": "parallel", "J_meV": -1.0}]}, "ground_state": {"method": "r²SCAN+U+rVV10", "program": "dft", "energy_above_hull_meV_per_atom": 0, "magnetic_order": "antiferromagnetic"}, "notes_on_the_results": {"notes": ["They are fitted to E = −Σ J e·e over pairs of unit vectors, so a positive J favours parallel spins. There are 15 couplings, out to 6.8 Å, which take in those of longer bonds. Of the couplings, 6 are too small to tell from none, and taken as none. The fit misses the energies by 0.11 meV per spin, where those energies span 19 meV per spin.", "All of one atom's couplings add up to: Co1 +4.76, Co2 +24.8 meV. In such a sum each counts as positive where it favours this order. In the model, parallel spins lie 15 meV per spin above this order, with the structure held.", "Cooled in UppASD, the model ends in a spiral or canted state, 1.2 meV per spin below this order. That gain is 14.4% of the cooled state's energy. In that state the Co1–Co1 pairs at 6.08 Å that are parallel in this order have a mean cosine of −0.98, and the Co2–Co2 pairs at 6.70 Å that are parallel in this order have a mean cosine of −0.94.", "In a classical Monte Carlo (UppASD) the cooled state orders at 27 K, against 106 K in mean field. Since that state isn't the collinear order that was calculated, neither of its temperatures is given as a value. In one direction its order has next to no stiffness, since its layers or chains are hardly coupled or since couplings cancel, and a lone layer or chain of such spins never quite orders. So the Monte Carlo's figure is only an estimate: the temperature at which the order spreads across the finite sample that was simulated, or across one of its layers. Whether and where the real crystal orders would depend on its anisotropy and on quantum fluctuations, which are left out."]}, "run_times": {"this_property": ["r²SCAN+U+rVV10 single point, 23 runs (spin-polarised): from 11 s (16 atoms, 36 k-points) to 67 s (32 atoms, 24 k-points) on 16 vCPUs (AMD EPYC), summing to 14 min.", "r²SCAN+U+rVV10 single point, 2 runs (16 atoms, 36 k-points, spin-polarised): 36 to 43 s each on 4 vCPUs (AMD EPYC).", "UppASD, classical Heisenberg Monte Carlo temperature scan with the model's ground state (8 spins and 48 couplings per cell, supercells of some thousands of spins): 88 s on 16 vCPUs (AMD EPYC).", "Together these used 4.2 vCPU-hours."]}}